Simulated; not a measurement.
{"formula": "CeS", "space_group": "Fm-3m", "property": "the elastic constants, and the bulk, shear and Young's moduli", "method": {"name": "small strains, starting from the crystal as relaxed in BLYP", "program": "our DFT code", "run_in": "BLYP", "as_run": ["Our DFT code strained the relaxed crystal, in BLYP."], "in_general": "The cell is strained slightly along each independent direction, its atoms are relaxed, and the elastic constants are read from the stresses, in the ground state's own method and magnetic order. The moduli are Hill's means for a dense polycrystal at 0 K. They say how a perfect crystal gives at first, and nothing of when it yields or breaks. Our DFT code, VASP or ABINIT gives the forces and stresses, and our own scripts fit the constants to them. Outside our DFT code they also relax the atoms, and they correct VASP's stress for its cutoff.", "caveats": ["The ground state's runs didn't search the filling of the open d or f shell, so a state of lower energy, perhaps with a gap, may have been missed."]}, "notes": ["Our DFT code strained the relaxed crystal, in BLYP."], "values": {"bulk_modulus_in_GPa": 62, "shear_modulus_in_GPa": 44, "Young's_modulus_in_GPa": 106}, "structure": {"cell": {"a": 5.858}, "sites": [["Ce", "4a", 0, 0, 0], ["S", "4b", 0.5, 0.5, 0.5]], "relaxed_in": "BLYP", "starting_structure": "a measured one from the Crystallography Open Database"}, "notes_on_the_results": {"notes": ["Elastic constants in GPa (atoms relaxed under strains of about 2%, averaged over magnetic domains): C₁₁ = 168, C₁₂ = 9.4, C₄₄ = 28.5.", "A polycrystal, by Hill's mean: bulk modulus 62.1 GPa, shear modulus 43.5 GPa, Young's modulus 106 GPa, Poisson's ratio 0.22."]}, "run_times": {"this_calculation": ["Our DFT code, BLYP relaxation in a fixed cell for the elastic constants, 5 runs (4 atoms, 18×18×18 k-mesh, spin-polarised, 1 step): 32 to 99 s each on 16 vCPUs, summing to 5.1 min."]}}